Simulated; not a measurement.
{"formula": "Y4MgPd5", "space_group": "P4/mmm", "property": "orbital make-up of the electronic states", "method": {"name": "r²SCAN, with Löwdin's projections of the states", "program": "our DFT code", "known_error": "In our tests on 61 crystals, our DFT code and VASP agreed within 0.05 eV on a centre and 1 point on a share nine times in ten, but another choice of orbitals often changes a share by 10 to 60% of itself, and typically moves a centre by 0.1 eV, or by 0.3 for an early metal's d and 0.7 for a metal's p."}, "notes": ["Our DFT code projects the states on free atoms' orbitals, made orthogonal by Löwdin's method, and our own script averages over energy, so counts and shares are approximate.", "A shell's centre is the mean energy of the middle 80% of its filled states, over all its element's atoms, and its marks are the means around their 10% and 90% points. Its count includes its share of the bonds, so a formally empty shell has one too.", "Energies are from the Fermi level, and states are counted down to −12 eV, or −17 for Y 4d. A shell may have gaps between its marks, so its centre is a mean and needn't be a level. Weight in a distant band can pull a mark far out, and the centre too.", "Densities of states are of both spins, and are converged to about 5%, except beside narrow peaks and in dips. Those at the Fermi level are averaged over about 0.1 eV, so beside a steep edge they take in its tail.", "The rest of the states lies in shells that aren't named, such as most elements' outer s, or in no orbital, as between the atoms. Most metals' empty p shells aren't projected on, so their neighbours' counts and shares take in part of that weight.", "The d shell of Y is wide enough to take in part of the neighbours' states, so its weight in the filled states and at the Fermi level can be too high."], "structure": {"cell": {"a": 3.46, "c": 16.994}, "sites": [["Y", "2g", 0, 0, 0.1883], ["Y", "2g", 0, 0, 0.3956], ["Mg", "1a", 0, 0, 0], ["Pd", "1d", 0.5, 0.5, 0.5], ["Pd", "2h", 0.5, 0.5, 0.0857], ["Pd", "2h", 0.5, 0.5, 0.2911]], "relaxed_in": "r²SCAN", "starting_structure": "a calculated one from the Alexandria database"}, "values": {"filled_shells": {"Y 4d": {"electrons_per_atom": 2.0, "centre_eV": -2.47, "lower_mark_eV": -4.3, "upper_mark_eV": -0.3}, "Pd 4d": {"electrons_per_atom": 9.3, "centre_eV": -3.35, "lower_mark_eV": -4.2, "upper_mark_eV": -2.3}}, "states_at_the_fermi_level_per_eV_per_atom": 0.46, "mean_states_per_eV_per_atom_in_ranges_from_the_fermi_level": {"−1.5 to 0 eV": 0.44, "−0.3 to 0 eV": 0.48, "0 to 0.3 eV": 0.44, "0 to 1.5 eV": 0.77}, "shares_at_the_fermi_level_percent": {"Y 4d": 52, "Pd 4d": 16, "the rest": 32}, "states_at_the_fermi_level_per_eV_per_atom_of_its_element": {"Y 4d": 0.59, "Pd 4d": 0.14}}, "ground_state": {"method": "r²SCAN", "program": "our DFT code", "energy_above_hull_meV_per_atom": 36, "magnetic_order": "none"}, "notes_on_the_results": {"notes": ["Within 1.5 eV of the Fermi level the density of states, per eV and atom and averaged over about 0.1 eV, is highest (1.22) at +1.35 eV. Within 1.5 eV of the Fermi level it is lowest (0.37) at −0.75 eV."]}, "run_times": {"this_property": ["Our DFT code, r²SCAN single point with density of states (10 atoms, 300 k-points, 1,444-point k-mesh for the density of states): 19 s on 16 vCPUs (AMD EPYC)."]}}